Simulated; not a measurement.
{"formula": "Sr3SbBO3", "space_group": "P6_3/mmc", "property": "refractive index and optical absorption", "method": {"name": "r²SCAN by independent particles, moved to HSE06's gap, without excitons, local fields, phonons or spin–orbit coupling", "program": "dft", "known_error": "In our tests on 54 crystals with direct gaps over 1.2 eV, it missed the refractive index measured below the gap by 3% on average, while Abbe numbers were about a quarter too high, and absorption near the edge was often only half the measured."}, "notes": ["If p, d or f levels of Sb form a band edge, spin–orbit coupling mixes them, which can shrink the spread between polarisations.", "The onsets share the error of HSE06's gap. In our tests on 150 semiconductors to which it gave 1 to 4 eV, HSE06 missed the measured gap by 0.3 eV on average, and was up to about 1 eV too narrow in ionic ones.", "The remaining notes are on the crystal's structure and ground state.", "The gap in r²SCAN is typically 20 to 30% too narrow, by our tests.", "With spin–orbit coupling a gap in r²SCAN is usually too narrow, so it needn't be nearer the real one than the gap without."], "caution": "Some of these results are doubtful; see the notes after them.", "structure": {"cell": {"a": 5.344, "c": 13.673}, "sites": [["Sr", "2b", 0, 0, 0.25], ["Sr", "4f", "1/3", "2/3", 0.6112], ["Sb", "2a", 0, 0, 0], ["B", "2c", "1/3", "2/3", 0.25], ["O", "6h", 0.4829, 0.9658, 0.25]], "relaxed_in": "r²SCAN", "starting_structure": "a calculated one, made by putting other elements into a structure from the Materials Project or the Crystallography Open Database and relaxing it with the learned potential PET-OMat"}, "values": {"refractive_index_at_long_wavelengths": 2.2, "electronic_permittivity": 4.86, "refractive_index_at_589_nm": 2.39, "refractive_index_at_589_nm_by_polarisation": {"across c": 2.41, "along c": 2.35}, "birefringence_at_long_wavelengths": 0.025, "birefringence_at_589_nm": 0.066, "abbe_number": 7.3, "onset_of_direct_absorption_at_1_per_μm_eV": 3.02, "onset_above_band_gap_eV": 0.1, "onset_of_direct_absorption_at_10_per_μm_eV": 3.19, "direct_absorption_at_589_nm_per_μm": 0, "efficiency_of_an_ideal_solar_cell_0.5_μm_thick_by_direct_absorption_percent": 4.1}, "ground_state": {"method": "r²SCAN", "program": "dft", "energy_above_hull_meV_per_atom": 0, "magnetic_order": "none"}, "notes_on_the_results": {"notes": ["Every transition is moved up by 0.36 eV, which makes the least direct gap 3.02 eV, as in HSE06. The band gap in HSE06 is 2.93 eV, and without phonons nothing is absorbed between the two.", "The transition across r²SCAN's least direct gap, at M, is allowed: its Kane energy 2|p|²/m is 1.23 eV, as a mean over polarisations (1.9 across c and 0.00 along c).", "Some polarisation reaches 1 per μm at 3.02 eV, and at 3.12 eV all of them do, a spread of 0.10 eV. By axis, it is first reached at 3.02 eV across c and 3.12 eV along c.", "Up to 10 eV, the mean ε₂, smoothed, has peaks of 5.5 at 3.4 eV, 9.3 at 4.6 eV and 3.1 at 6.9 eV.", "Sunlight (AM1.5G) offers 2.3 mA/cm² above the band gap of 2.93 eV, of which a film 500 nm thick on a mirror, with no reflection at its front, absorbs 1.7 by direct transitions. With only the radiative loss of a perfect absorber with that gap, a film's efficiency would be 4.1%.", "Spin–orbit coupling, which is left out, narrows the least direct gap by 0.12 eV, and may move the onsets by as much."]}, "run_times": {"this_property": ["HSE06 single point with band energies (16 atoms, 50 k-points, bands at 5 k-points): 30 s on 16 vCPUs (Intel Xeon 6975P-C).", "r²SCAN single point with independent-particle optics, 2 runs (16 atoms, 54 k-points): 18 s (1 k-point for the optics, 60 empty bands) and 6.8 min (95 empty bands) on 4 vCPUs (AMD EPYC).", "Together these used 36 vCPU-minutes."]}}